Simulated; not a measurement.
{"formula": "CaAg2InS4", "space_group": "I-42m", "property": "relaxed structure and formation energy", "method": {"name": "r²SCAN", "program": "dft", "known_error": "On compounds other than oxides and halides in our tests, it missed measured formation enthalpies by 0.06 eV per atom and volumes by 1.6% on average. Its competing phases and elements may have used any of our builds. Put on one zero, their energies agreed within 0.13 meV per atom in nine of ten, but about one magnetic run in fifty ended in another state."}, "notes": ["A learned potential took the relaxation's first steps, and DFT finished it. No distortion of lower symmetry was looked for, except any that an order of spins or orbitals brings, so the crystal may be unstable against one.", "The hull is built from a list of measured and predicted phases of these elements, in the same method. Most of those were relaxed by a learned potential and then loosely by DFT, which in a few left the potential's cell as it was.", "In our tests the cohesive energies of 22 transition metals missed by 0.4 eV per atom on average, and a compound carries its elements' errors in proportion.", "The states at the Fermi level are averaged over about 0.1 eV.", "The formation energy is relative to fcc Ag, fcc Ca, tetragonal In and orthorhombic S₈.", "Our list of phases has no other structure of this formula, so none was compared."], "structure": {"cell": {"a": 6.975, "c": 7.267}, "sites": [["Ag", "4d", 0, 0.5, 0.25], ["Ca", "2a", 0, 0, 0], ["In", "2b", 0, 0, 0.5], ["S", "8i", 0.1984, 0.1984, 0.289]], "relaxed_in": "r²SCAN", "before_relaxation": {"source": "a calculated one from the Alexandria database", "space_group": "I-42m", "cell": {"a": 7.023, "c": 7.32}, "sites": [["Ag", "4d", 0, 0.5, 0.25], ["Ca", "2a", 0, 0, 0], ["In", "2b", 0, 0, 0.5], ["S", "8i", 0.1975, 0.1975, 0.2868]]}}, "values": {"formation_energy_eV_per_atom": -0.857, "energy_above_hull_meV_per_atom": 72, "cohesive_energy_eV_per_atom": 3.61, "band_gap_eV": 0.0, "states_at_fermi_level_per_eV_per_atom": 0.16, "unenhanced_sommerfeld_coefficient_mJ_per_K2_per_mol_of_atoms": 0.37, "density_g_per_cm3": 4.69, "volume_Å3_per_atom": 22.1, "magnetic_order": "none", "dimensions_of_bonding": 3, "is_polar": false, "nearest_neighbours_Å": {"In–S": 2.49, "Ag–S": 2.53, "Ca–S": 2.87}, "neighbours": {"Ag": "4 S at 2.53 Å [AgS₄ square]", "Ca": "8 S (4 at 2.87 and 4 at 3.35 Å)", "In": "4 S at 2.49 Å [InS₄ tetrahedron, angles 104 to 112°]", "S": "1 In at 2.49 Å, 2 Ag at 2.53 Å and 2 Ca at 2.87 and 3.35 Å"}, "shortest_distances_of_other_pairs_Å": {"Ag–Ag": 3.63, "Ca–In": 3.63, "Ag–Ca": 3.93, "Ag–In": 3.93}, "lowest_mixture_of_other_formulas": [{"formula": "AgInS2", "space_group": "I-42d", "share_of_atoms": 0.5, "formation_energy_eV_per_atom": -0.576, "structure_is_from": "the Materials Project"}, {"formula": "CaS", "space_group": "Fm-3m", "share_of_atoms": 0.25, "formation_energy_eV_per_atom": -2.461, "structure_is_from": "the Materials Project"}, {"formula": "AgS2", "space_group": "Pa-3", "share_of_atoms": 0.125, "formation_energy_eV_per_atom": -0.08, "structure_is_by_analogy": true}, {"formula": "Ag2S", "space_group": "Cmcm", "share_of_atoms": 0.125, "formation_energy_eV_per_atom": -0.125, "structure_is_from": "the Materials Project"}], "energy_above_that_mixture_meV_per_atom": 72}, "notes_on_the_results": {"notes": ["Through its 4 S, Ag shares edges with 4 Ca, and corners with 4 Ag (Ag–S–Ag 153°) and 4 In. Through its 8 S, Ca shares edges with 8 Ag and 2 In, and corners with 8 Ca and 4 In. Through its 4 S, In shares edges with 2 Ca, and corners with 8 Ag and 4 Ca.", "No lower state came from starting with parallel spins."]}, "run_times": {"relaxation_and_ground_state": ["The learned potential PET-MAD, first guess at the structure, which DFT may not use (8 atoms): 14 s on 4 vCPUs (AMD EPYC).", "r²SCAN single point, 5 runs (8 atoms): from 8 s (192 k-points, light settings) to 16 s (8×8×8 k-mesh) on 4 vCPUs (AMD EPYC), summing to 61 s.", "r²SCAN relaxation (8 atoms, 6×6×6 k-mesh, 6 steps): 19 s on 4 vCPUs (AMD EPYC).", "r²SCAN single point with band energies (8 atoms, 256 k-points, bands at 145 k-points): 14 s on 16 vCPUs (AMD EPYC).", "Together these used 10 vCPU-minutes."]}}